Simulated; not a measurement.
{"formula": "BaRuAsF", "space_group": "P4/nmm", "property": "plasma frequency and Fermi velocity", "method": {"name": "r²SCAN", "program": "The DFT code and BoltzTraP2 26.3.1", "known_error": "In our tests on 28 metals, its plasma frequencies missed the measured ones by 13% in the median and were mostly too high, most of all in the magnets Fe and FeSn, at 1.7 and 2.6 times the measured."}, "notes": ["BoltzTraP2 interpolated the bands from 798 irreducible k-points. The sums over the Fermi surface are at 300 K, without spin–orbit coupling. The plasma frequency is Drude's, unscreened. All electrons are taken to have one mean free path λ, which isn't calculated. Correlations that make electrons heavier are left out."], "caution": "Some of these results are doubtful; see the notes after them.", "structure": {"origin_choice": 2, "cell": {"a": 4.196, "c": 9.34}, "sites": [["Ba", "2c", 0.25, 0.25, 0.3313], ["Ru", "2a", 0.75, 0.25, 0], ["As", "2c", 0.25, 0.25, 0.8675], ["F", "2b", 0.75, 0.25, 0.5]], "relaxed_in": "r²SCAN", "starting_structure": "a calculated one from the Alexandria database"}, "values": {"plasma_frequency_eV": 2.21, "rms_fermi_velocity_1e5_m_per_s": 4.79, "resistivity_times_mean_free_path_1e-16_ohm_m2": 48.3, "lowest_plasma_frequency_eV": 0.16, "highest_plasma_frequency_eV": 2.71, "resistivity_times_mean_free_path_along_best_axis_1e-16_ohm_m2": 32.3, "resistivity_times_mean_free_path_along_worst_axis_1e-16_ohm_m2": null}, "ground_state": {"method": "r²SCAN", "program": "dft", "energy_above_hull_meV_per_atom": 0, "magnetic_order": "none"}, "notes_on_the_results": {"notes": ["The plasma frequency is 2.71 eV in the ab plane and 0.16 along c, with a root mean square of 2.21. On their own k-mesh, these sums have 0.17 states per eV and atom at the Fermi level.", "The resistivity times λ is 32.3 × 10⁻¹⁶ Ω m² in the ab plane and 10000 along c, with a harmonic mean of 48.3. A product of over 999 isn't given as a value, since it is only rough, and the k-mesh's noise can make it far too low.", "A plasma frequency under 0.2 eV may be mostly the k-mesh's noise."]}, "run_times": {"this_property": ["r²SCAN single point with band energies, 2 runs (8 atoms, 294 k-points): 13 s (bands at 56 k-points) and 16 s (bands at 126 k-points) on 4 vCPUs (AMD EPYC).", "r²SCAN single point with band energies, 5 runs (8 atoms, 294 k-points): from 9 s (bands at 312 k-points) to 15 s (bands at 798 k-points) on 16 vCPUs (AMD EPYC), summing to 57 s.", "BoltzTraP2, band interpolation and Boltzmann transport, 4 runs (8 atoms, 6 bands): from 3 s (56 irreducible k-points) to 7 s (798 irreducible k-points) on 4 vCPUs (Intel Xeon), summing to 16 s.", "Together these used 18 vCPU-minutes."]}}